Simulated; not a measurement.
{"formula": "ZnHfN2", "space_group": "I-42d", "property": "effective masses", "method": {"name": "r²SCAN without spin–orbit coupling or phonons, as the bare bands' conductivity masses, averaged over each edge's carriers at 300 K", "program": "The DFT code and BoltzTraP2 26.3.1", "known_error": "In our tests against HSE06 with spin–orbit coupling, r²SCAN's mean masses were 8% off for the electrons of 12 semiconductors and 13% off for the holes of nine, which were mostly too light."}, "notes": ["A carrier's mass is the harmonic mean over directions.", "The distance to the next band is the least at one k-point, among the states within 0.1 eV of the edge.", "Coordinates of k are in the reciprocal axes of the conventional cell.", "The remaining notes are on the crystal's structure and ground state.", "The gap in r²SCAN is typically 20 to 30% too narrow, by our tests."], "structure": {"cell": {"a": 4.701, "c": 9.727}, "sites": [["Zn", "4a", 0, 0, 0], ["Hf", "4b", 0, 0, 0.5], ["N", "8d", 0.2535, 0.25, 0.125]], "relaxed_in": "r²SCAN", "starting_structure": "a calculated one from the Alexandria database"}, "values": {"electron_mass_mₑ": 0.63, "electron_masses_by_direction_mₑ": {"in the ab plane": 0.58, "along c": 0.78}, "electron_density_of_states_mass_mₑ": 0.63, "effective_density_of_conduction_states_at_300_K_per_cm3": 1.2e+19, "conduction_bottom_at": "Γ", "distance_to_the_next_conduction_band_eV": 0.31, "hole_mass_mₑ": 1.6, "hole_masses_by_direction_mₑ": {"in the ab plane": 1.6, "along c": 1.6}, "hole_density_of_states_mass_mₑ": 6.4, "effective_density_of_valence_states_at_300_K_per_cm3": 4.1e+20, "valence_top_at": "near k = (0.37, 0.37, 0)", "distance_to_the_next_valence_band_eV": 0.16}, "ground_state": {"method": "r²SCAN", "program": "dft", "energy_above_hull_meV_per_atom": 86, "magnetic_order": "none"}, "notes_on_the_results": {"notes": ["The remaining notes are on the crystal's structure and ground state.", "The crystal lies 86 meV per atom above another structure of this formula, one from the Materials Project in space group P3m1."]}, "run_times": {"this_property": ["r²SCAN single point with band energies, 3 runs (8 atoms, 75 k-points): from 9 s (bands at 31 k-points) to 24 s (bands at 260 k-points) on 4 vCPUs (AMD EPYC), summing to 44 s.", "r²SCAN single point with band energies, 3 runs (8 atoms, 75 k-points): from 11 s (bands at 283 k-points) to 12 s (bands at 320 k-points) on 16 vCPUs (AMD EPYC), summing to 34 s.", "BoltzTraP2, band interpolation and Boltzmann transport (8 atoms, 4 bands, 600 irreducible k-points): 35 s on 4 vCPUs (AMD EPYC).", "Together these used 14 vCPU-minutes."]}}